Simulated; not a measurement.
{"formula": "CoRh3Pt12", "space_group": "P4/mmm", "property": "electric field gradients and quadrupole couplings", "method": {"name": "r²SCAN", "program": "dft", "known_error": "In our tests on 74 crystals, none a known magnet or with a U, 83 quadrupole couplings lay typically 10% from the measured ones, but small ones can be far off, and in four salts with nearly degenerate d orbitals Fe's Mössbauer splittings were mostly 1.6 to 3 times too large."}, "notes": ["Spin–orbit coupling is left out, which can move the gradients at and beside Pt. In our tests it moved some heavy elements' by next to nothing, and Bi's in Bi₂Se₃ by over half.", "The gradients are those of the magnetic state, whose order, uneven filling of the orbitals or slight distortion can give a site a gradient or an asymmetry that the structure's symmetry forbids.", "The remaining notes are on the crystal's structure and ground state.", "r²SCAN puts the magnetic metals Cr, Fe and Co too low in energy beside many of their compounds, so one that has been made can seem unstable, most of all where that element is among its competing phases.", "The magnetic orders were compared without spin–orbit coupling, which is strong on Rh, and can change which is lowest.", "r²SCAN can give a metal moments that are too large, or that the real one lacks, and can choose the wrong order."], "caution": "Some of these results are doubtful; see the notes after them.", "structure": {"cell": {"a": 3.898, "c": 15.627}, "sites": [["Co", "1a", 0, 0, 0], ["Rh", "1b", 0, 0, 0.5], ["Rh", "2g", 0, 0, 0.2504], ["Pt", "1c", 0.5, 0.5, 0], ["Pt", "1d", 0.5, 0.5, 0.5], ["Pt", "2h", 0.5, 0.5, 0.2477], ["Pt", "4i", 0, 0.5, 0.122], ["Pt", "4i", 0, 0.5, 0.3744]], "relaxed_in": "r²SCAN", "starting_structure": "a calculated one from the Alexandria database"}, "values": {"sites": null}, "ground_state": {"method": "r²SCAN", "program": "dft", "energy_above_hull_meV_per_atom": 12, "magnetic_order": "ferromagnetic"}, "notes_on_the_results": {"notes": ["The gradients are for atoms at rest. Vzz is the tensor's principal value of largest size, in 10²¹ V/m², and η its asymmetry. A site's number counts its element's sites in the structure's order. None is given as a value, since a gradient at Pt didn't settle.", "At Pt1, Vzz = −5.07 along c and η = 0.", "At Pt2, Vzz = −1.11 along c and η = 0. A coarser mesh of k-points changes it by 7%.", "At Pt3, Vzz = −0.68 along c and η = 0. A coarser mesh of k-points changes it by 19%.", "At Pt4, Vzz = −2.22 at right angles to c and η = 0.33. A coarser mesh of k-points changes it by 8%.", "The gradient at Pt5 didn't settle, since its Vzz of about −0.77 changes by 0.22 on a coarser mesh of k-points.", "By Löwdin's projections, Pt1's d orbitals hold 8.95 electrons, and dxy + dx²−y² − (dxz + dyz)/2 − dz² is +0.10, with z along the axis of Vzz; Pt2's d orbitals hold 8.90 electrons, and dxy + dx²−y² − (dxz + dyz)/2 − dz² is +0.01, with z along the axis of Vzz; Pt4's d orbitals hold 8.95 electrons, and dxy + dx²−y² − (dxz + dyz)/2 − dz² is +0.07, with z along the axis of Vzz. These counts move charge from anions to cations, so they compare only between sites with like neighbours, and to about 0.03 electron. A positive imbalance makes Vzz more positive, but uneven p orbitals, which aren't counted, often outweigh it.", "Vzz at other sites: Co −2.16, Rh1 +0.94, Rh2 −0.34.", "At another element's site that isn't called unsure, a coarser mesh of k-points may change the gradient by up to a quarter, or by 0.04 × 10²¹ V/m² where it is small."]}, "run_times": {"this_property": ["r²SCAN single point with electric field gradients, 2 runs (16 atoms, spin-polarised, 800 eV cutoff): 91 s (392 k-points) and 2.9 min (768 k-points) on 16 vCPUs (AMD EPYC).", "r²SCAN single point (16 atoms, 1,152 k-points, spin-polarised): 2.3 min on 16 vCPUs (AMD EPYC).", "Together these used 1.8 vCPU-hours."]}}